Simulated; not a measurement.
{"material": "HfO2 with Sc on 12.5% of the cation sites and Mo on 6.25% of the cation sites, stress-free", "wanted": "its permittivity, stiffness and piezoelectric constants", "series": ["Fluorite oxides with 4 Sc on cation sites and 2 Mo on cation sites, in a cell of 32 formula units, stress-free: the host changes", "HfO2 with 4 X on cation sites and 2 Mo on cation sites, in a cell of 32 formula units, stress-free: the element X changes", "HfO2 with 2n Sc on cation sites and n Mo on cation sites, in a cell of 32 formula units, stress-free: the number n changes"], "method": "Plane-wave PAW DFT in our DFT code, at 0 K, in a neutral periodic cell of 32 formula units, Hf26Sc4Mo2O64, with a smooth cutoff centred at 570 eV (510 in HSE06). Structures were searched with the learned potential PET-MAD, and relaxed on the forces of r²SCAN+rVV10. The cations are in one fixed quasi-random arrangement. The search for the tetragonal phase leans against forms in which Hf and Zr lose their eighth bond, so such a form can lie lower. The cell's edges are relaxed and its angles held, but for the monoclinic one. Values in r²SCAN, PBEsol, LDA and HSE06 are each relaxed again in that functional, on its own lattice. Gaps are between the last filled and the first empty level on four k-points that include Γ, after a search for lower electronic states. Optical permittivities and Born charges are by perturbation theory, on k-points that our DFT code refines. The ions' harmonic response, the stiffness and the Berry phases are by finite differences on the k-point (¼, ¼, ¼), and in HSE06 on those four points.", "definitions": "Permittivities are relative and at fixed strain, stiffnesses are at fixed field, and piezoelectric constants are the proper ones. All are those of one domain, with no part from moving walls, hopping defects or a change of phase. Axes 1, 2 and 3 are x, y and z, which lie along or near each cell's a, b and c. In the polar phase a is the long axis, and c points along the polarisation as counted from the fluorite structure. The tetragonal phase has a cell like the fluorite's, and its fourfold axis is that of its largest shift, which is usually a. d33f is along c, with the plane across it clamped. A mean is a third of the trace. The effective polar frequency is that at which one vibration with all the Born charges' strength would give the ions' part of the permittivity. The shifts are means along axis 3, for a field or a strain along it, and linearity is tested only there. Coordinations are Hoppe's effective ones.", "known_errors": ["Mean errors of r²SCAN+rVV10 against measurements at room temperature, with marks that were set beforehand: monoclinic and polar fluorites' static permittivity, 17% on 4 values (mark 25%); bulk yttria-stabilised zirconia's static permittivity, 21% on 4 values (mark 20%) and 44% on 1 change with doping, which misses; doped tetragonal and cubic films' static permittivity, 41% on 6 values (mark 25%), which misses; yttria-stabilised zirconia's optical permittivity, 9% on 1 value (mark 10%).", "For HfO2 and its alloys alone, the sizes were off by these amounts: static permittivity −31 to +145% (8 values).", "For ZrO2 and its alloys alone, the sizes were off by these amounts: static permittivity −11 to +27% (6 values); optical permittivity +9% (1 value).", "Laboratories differ by up to about half on these permittivities. Stiffnesses, piezoelectric constants, strained films and uncompensated vacancies weren't checked against measurements.", "Against denser k-meshes, in one or two doped cells, the semilocal permittivities, stiffnesses and e33 moved by 0.2% at most, and the shears' e by under 2%, but the one k-point splits tetragonal HfO2's two equal principal values by up to 6%.", "In 16 polar cells VASP, along our DFT code's patterns of shifts, differed on average by 2.9% in the ions' part of ε33, 3.7% in e33 and 0.6% in C33.", "In 3 doped hafnias, the standard deviation between two or three quasi-random arrangements was 0 to 2% in the monoclinic phase's mean static permittivity, 1 to 5% in the polar one's, 18 to 39% in the tetragonal one's and 7 to 43% in e33.", "In 5 doped zirconias, the standard deviation between two or three quasi-random arrangements was 0 to 1% in the monoclinic phase's mean static permittivity, 1 to 10% in the polar one's, 2 to 7% in the tetragonal one's and 3 to 32% in e33."], "doubts": ["Some of these results are doubtful; see the notes after them."], "phases": {"polar orthorhombic (Pca2₁)": {"mean_static_permittivity": {"r²SCAN+rVV10": 22.7, "r²SCAN": 23.5, "PBEsol": 24.3, "LDA": 22.9, "HSE06": 22.9}, "static_permittivity_11_22_33": {"r²SCAN+rVV10": [19.2, 24.8, 24.1], "r²SCAN": [19.5, 25.9, 25.2], "PBEsol": [20.6, 26.9, 25.3], "LDA": [19.9, 25.4, 23.4], "HSE06": [18.6, 25.1, 25.1]}, "mean_optical_permittivity": {"r²SCAN+rVV10": 4.97, "r²SCAN": 4.92, "PBEsol": 5.42, "LDA": 5.48, "HSE06": 4.54}, "e33_C_per_m2": {"r²SCAN+rVV10": -1.62, "r²SCAN": -1.6, "PBEsol": -1.57, "LDA": -1.65, "HSE06": -1.75}, "e31_C_per_m2": {"r²SCAN+rVV10": -2.26, "r²SCAN": -2.67, "PBEsol": -2.23, "LDA": -1.82, "HSE06": -2.94}, "e32_C_per_m2": {"r²SCAN+rVV10": -1.72, "r²SCAN": -1.77, "PBEsol": -1.69, "LDA": -1.62, "HSE06": -1.8}, "e15_C_per_m2": {"r²SCAN+rVV10": -0.41, "r²SCAN": -0.49, "PBEsol": -0.41, "LDA": -0.31, "HSE06": -0.55}, "e24_C_per_m2": {"r²SCAN+rVV10": 0.61, "r²SCAN": 0.55, "PBEsol": 0.64, "LDA": 0.7, "HSE06": 0.4}, "d33_pm_per_V": {"r²SCAN+rVV10": -2.3, "r²SCAN": -2.1, "PBEsol": -2.2, "LDA": -2.7, "HSE06": -2.6}, "d31_pm_per_V": {"r²SCAN+rVV10": -5.3, "r²SCAN": -7.7, "PBEsol": -5.5, "LDA": -3.3, "HSE06": -9.8}, "d32_pm_per_V": {"r²SCAN+rVV10": -2.1, "r²SCAN": -1.9, "PBEsol": -2.2, "LDA": -2.1, "HSE06": -1.6}, "d15_pm_per_V": {"r²SCAN+rVV10": -5.0, "r²SCAN": -6.8, "PBEsol": -5.5, "LDA": -3.6, "HSE06": -8.7}, "d24_pm_per_V": {"r²SCAN+rVV10": 6.7, "r²SCAN": 6.3, "PBEsol": 7.7, "LDA": 7.9, "HSE06": 4.6}, "d33f_pm_per_V": {"r²SCAN+rVV10": -4.25, "r²SCAN": -4.22, "PBEsol": -4.31, "LDA": -4.32, "HSE06": -4.71}, "C11_C22_C33_GPa": {"r²SCAN+rVV10": [339, 378, 384], "r²SCAN": [302, 372, 381], "PBEsol": [323, 359, 366], "LDA": [374, 383, 383], "HSE06": [276, 371, 379]}, "C23_C13_C12_GPa": {"r²SCAN+rVV10": [119, 93, 123], "r²SCAN": [116, 79, 108], "PBEsol": [116, 92, 119], "LDA": [127, 112, 143], "HSE06": [111, 64, 97]}, "C44_C55_C66_GPa": {"r²SCAN+rVV10": [90, 82, 122], "r²SCAN": [87, 72, 115], "PBEsol": [83, 75, 114], "LDA": [89, 88, 127], "HSE06": [87, 65, 111]}, "Hill_bulk_and_shear_moduli_GPa": {"r²SCAN+rVV10": [196, 108], "r²SCAN": [183, 102], "PBEsol": [189, 100], "LDA": [212, 110], "HSE06": [171, 99]}, "gap_eV": {"r²SCAN+rVV10": 1.99, "r²SCAN": 2.03, "PBEsol": 1.73, "LDA": 1.69, "HSE06": 3.24}, "lattice_constants_A": {"r²SCAN+rVV10": [5.237, 5.005, 5.035], "r²SCAN": [5.259, 5.019, 5.051], "PBEsol": [5.233, 5.004, 5.033], "LDA": [5.179, 4.961, 4.987], "HSE06": [5.263, 5.022, 5.053]}, "what_explains_them_in_r²SCAN+rVV10": {"volume_per_cation_site_A3": 33.0, "density_g_per_cm3": 9.493, "by_element": {"Sc": {"coordination": 6.4, "bond_A": 2.148, "bader_charge_e": 2.13, "mean_born_charge_e": 4.06, "shift_against_O_pm_per_MV_per_cm": 0.89, "shift_against_O_pm_per_percent_of_strain": -1.37}, "Hf": {"coordination": 6.6, "bond_A": 2.125, "bader_charge_e": 2.73, "mean_born_charge_e": 5.25, "shift_against_O_pm_per_MV_per_cm": 0.75, "shift_against_O_pm_per_percent_of_strain": -1.07}, "Mo": {"coordination": 5.4, "bond_A": 1.917, "bader_charge_e": 2.84, "mean_born_charge_e": 6.21, "shift_against_O_pm_per_MV_per_cm": 0.75, "shift_against_O_pm_per_percent_of_strain": -1.27}, "O": {"coordination": 3.3, "bond_A": 2.105, "bader_charge_e": -1.33, "mean_born_charge_e": -2.58}}, "largest_shear_stress_that_the_held_shape_leaves_GPa": 0.3, "anions'_mean_polar_shift_A": 0.268, "effective_polar_frequency_per_cm": 306, "ions'_part_of_the_permittivity_33": {"linear": 19.2, "between fields of ±1 MV/cm": 19.2}, "with_the_ions_clamped": {"e33_C_per_m2": 0.61, "C33_GPa": 451}, "ions'_part_of_e33_C_per_m2": {"linear": -2.24, "between strains of ±0.5%": -2.24}}}, "tetragonal (P4₂/nmc)": {"mean_static_permittivity": {"r²SCAN+rVV10": 31.7, "r²SCAN": 32.9, "PBEsol": 33.0, "LDA": 31.6, "HSE06": 31.1}, "static_permittivity's_principal_values": {"r²SCAN+rVV10": [21.8, 32.9, 40.5], "r²SCAN": [22.1, 35.0, 41.6], "PBEsol": [23.4, 34.4, 41.1], "LDA": [22.9, 32.0, 39.8], "HSE06": [21.3, 32.6, 39.5]}, "mean_optical_permittivity": {"r²SCAN+rVV10": 4.9, "r²SCAN": 4.87, "PBEsol": 5.35, "LDA": 5.4, "HSE06": 4.52}, "Hill_bulk_and_shear_moduli_GPa": {"r²SCAN+rVV10": [216, 73]}, "gap_eV": {"r²SCAN+rVV10": 2.57, "r²SCAN": 2.58, "PBEsol": 2.27, "LDA": 2.27, "HSE06": 3.8}, "lattice_constants_A": {"r²SCAN+rVV10": [5.16, 5.067, 5.046], "r²SCAN": [5.181, 5.079, 5.057], "PBEsol": [5.153, 5.066, 5.043], "LDA": [5.097, 5.023, 5.002], "HSE06": [5.176, 5.078, 5.056]}, "share_of_Hf_and_Zr_with_eight_bonds_of_those_that_vacancies_allow": {"r²SCAN+rVV10": 0.42, "r²SCAN": 0.42, "PBEsol": 0.42, "LDA": 0.46, "HSE06": 0.42}, "what_explains_them_in_r²SCAN+rVV10": {"volume_per_cation_site_A3": 32.98, "density_g_per_cm3": 9.497, "by_element": {"Sc": {"coordination": 6.9, "bond_A": 2.181, "bader_charge_e": 2.14, "mean_born_charge_e": 4.04, "shift_against_O_pm_per_MV_per_cm": 1.42}, "Hf": {"coordination": 6.7, "bond_A": 2.136, "bader_charge_e": 2.74, "mean_born_charge_e": 5.31, "shift_against_O_pm_per_MV_per_cm": 1.21}, "Mo": {"coordination": 4.5, "bond_A": 1.833, "bader_charge_e": 2.85, "mean_born_charge_e": 6.12, "shift_against_O_pm_per_MV_per_cm": 1.24}, "O": {"coordination": 3.2, "bond_A": 2.107, "bader_charge_e": -1.33, "mean_born_charge_e": -2.6}}, "largest_shear_stress_that_the_held_shape_leaves_GPa": 1.1, "anions'_mean_tetragonal_shift_along_a_b_c_A": [0.25, 0.07, 0.0], "effective_polar_frequency_per_cm": 249, "ions'_part_of_the_permittivity_33": {"linear": 31.9, "between fields of ±1 MV/cm": 32.1}}}, "monoclinic (P2₁/c)": {"mean_static_permittivity": {"r²SCAN+rVV10": 18.9, "r²SCAN": 19.4, "PBEsol": 20.0, "LDA": 19.1, "HSE06": 18.8}, "static_permittivity's_principal_values": {"r²SCAN+rVV10": [15.2, 19.7, 21.9], "r²SCAN": [15.5, 20.1, 22.5], "PBEsol": [16.1, 20.7, 23.3], "LDA": [15.3, 19.8, 22.1], "HSE06": [15.1, 19.4, 22.0]}, "mean_optical_permittivity": {"r²SCAN+rVV10": 4.87, "r²SCAN": 4.82, "PBEsol": 5.29, "LDA": 5.34, "HSE06": 4.43}, "Hill_bulk_and_shear_moduli_GPa": {"r²SCAN+rVV10": [175, 98]}, "gap_eV": {"r²SCAN+rVV10": 1.95, "r²SCAN": 1.92, "PBEsol": 1.66, "LDA": 1.68, "HSE06": 3.07}, "lattice_constants_A": {"r²SCAN+rVV10": [5.237, 5.071, 5.171], "r²SCAN": [5.279, 5.096, 5.168], "PBEsol": [5.249, 5.078, 5.162], "LDA": [5.189, 5.029, 5.126], "HSE06": [5.291, 5.108, 5.156]}, "what_explains_them_in_r²SCAN+rVV10": {"angles_deg": [90.0, 90.0, 99.2], "volume_per_cation_site_A3": 33.89, "density_g_per_cm3": 9.243, "by_element": {"Sc": {"coordination": 6.5, "bond_A": 2.143, "bader_charge_e": 2.12, "mean_born_charge_e": 3.99, "shift_against_O_pm_per_MV_per_cm": 0.58}, "Hf": {"coordination": 6.7, "bond_A": 2.121, "bader_charge_e": 2.72, "mean_born_charge_e": 5.2, "shift_against_O_pm_per_MV_per_cm": 0.52}, "Mo": {"coordination": 5.9, "bond_A": 1.954, "bader_charge_e": 2.85, "mean_born_charge_e": 6.28, "shift_against_O_pm_per_MV_per_cm": 0.53}, "O": {"coordination": 3.3, "bond_A": 2.109, "bader_charge_e": -1.33, "mean_born_charge_e": -2.56}}, "largest_shear_stress_that_the_held_shape_leaves_GPa": 0.6, "effective_polar_frequency_per_cm": 340, "ions'_part_of_the_permittivity_33": {"linear": 14.7, "between fields of ±1 MV/cm": 14.7}}}}, "changes": {"from": "HfO2, stress-free", "the polar phase's mean static permittivity": {"r²SCAN+rVV10": 1.8, "r²SCAN": 1.9, "PBEsol": 2.0, "LDA": 1.8, "HSE06": 2.1, "methods_agree_on_the_sign": "yes"}, "the polar phase's e33, in C/m²": {"r²SCAN+rVV10": -0.22, "r²SCAN": -0.33, "PBEsol": -0.23, "LDA": -0.18, "HSE06": -0.45, "methods_agree_on_the_sign": "yes"}, "the polar phase's d33 with its plane clamped, in pm/V": {"r²SCAN+rVV10": -0.83, "r²SCAN": -1.12, "PBEsol": -0.89, "LDA": -0.68, "HSE06": -1.6, "methods_agree_on_the_sign": "yes"}, "the tetragonal phase's mean static permittivity": {"r²SCAN+rVV10": -47.9, "r²SCAN": -89.2, "PBEsol": -52.4, "LDA": -24.6, "HSE06": -50.2, "methods_agree_on_the_sign": "yes"}, "the monoclinic phase's mean static permittivity": {"r²SCAN+rVV10": 1.6, "r²SCAN": 1.8, "PBEsol": 1.8, "LDA": 1.6, "HSE06": 1.8, "methods_agree_on_the_sign": "yes"}}, "r²SCAN+rVV10_structure_of_the_polar_phase": {"cell_A": [[10.474, 0.0, 0.0], [0.0, 10.01, 0.0], [0.0, 0.0, 10.071]], "fractional_positions": {"Sc": "0.9849 0.9930 0.0015; 0.4770 0.4902 0.4935; 0.5162 0.2606 0.2543; 0.2627 0.4899 0.7418", "Hf": "0.9868 0.9906 0.4992; 0.0201 0.7580 0.7516; 0.0141 0.7597 0.2486; 0.9843 0.4902 0.0016; 0.9864 0.4881 0.5002; 0.0194 0.2567 0.7479; 0.0185 0.2554 0.2475; 0.7731 0.9950 0.7490; 0.7667 0.9935 0.2496; 0.7388 0.7585 0.0074; 0.7373 0.7609 0.5002; 0.7637 0.4884 0.2547; 0.7287 0.2534 0.0058; 0.7341 0.2597 0.4978; 0.4802 0.9934 0.9999; 0.4867 0.0012 0.4932; 0.5156 0.7583 0.2494; 0.4841 0.4872 0.0112; 0.5129 0.2620 0.7538; 0.2629 0.9936 0.7519; 0.2656 0.9906 0.2497; 0.2313 0.7584 0.9987; 0.2314 0.7513 0.4950; 0.2676 0.4888 0.2512; 0.2335 0.2621 0.0003; 0.2385 0.2599 0.5012", "Mo": "0.7664 0.4883 0.7532; 0.5105 0.7630 0.7391", "O": "0.8612 0.8498 0.8720; 0.8873 0.8544 0.6241; 0.8661 0.8560 0.3765; 0.8789 0.8510 0.1269; 0.9312 0.5801 0.8103; 0.8090 0.5852 0.5831; 0.9291 0.5917 0.3261; 0.8167 0.5890 0.0718; 0.8520 0.3629 0.8690; 0.8843 0.3575 0.6279; 0.8694 0.3531 0.3753; 0.8824 0.3540 0.1226; 0.9329 0.0934 0.8194; 0.8184 0.0895 0.5709; 0.9346 0.0887 0.3211; 0.8169 0.0913 0.0742; 0.6042 0.8675 0.8659; 0.6367 0.8946 0.6269; 0.6176 0.8920 0.3761; 0.6330 0.8986 0.1199; 0.6964 0.6391 0.8149; 0.5639 0.6677 0.5889; 0.6817 0.6586 0.3275; 0.5711 0.6589 0.0719; 0.6181 0.4019 0.8754; 0.6481 0.3978 0.6393; 0.6223 0.3973 0.3836; 0.6313 0.3953 0.1282; 0.6797 0.1539 0.8259; 0.5678 0.1658 0.5732; 0.6831 0.1571 0.3255; 0.5641 0.1614 0.0664; 0.3639 0.8558 0.8716; 0.3944 0.8545 0.6317; 0.3663 0.8542 0.3793; 0.3842 0.8548 0.1248; 0.4515 0.6184 0.8198; 0.3185 0.5938 0.5700; 0.4319 0.5918 0.3148; 0.3188 0.5910 0.0673; 0.3710 0.3672 0.8769; 0.3859 0.3520 0.6261; 0.3647 0.3578 0.3771; 0.3797 0.3537 0.1275; 0.4337 0.0903 0.8192; 0.3173 0.0844 0.5686; 0.4334 0.0877 0.3194; 0.3156 0.0873 0.0659; 0.1161 0.8965 0.8738; 0.1387 0.8895 0.6245; 0.1151 0.8942 0.3740; 0.1347 0.8900 0.1271; 0.1819 0.6573 0.8218; 0.0623 0.6591 0.5687; 0.1798 0.6579 0.3188; 0.0631 0.6596 0.0676; 0.1084 0.3880 0.8778; 0.1335 0.3935 0.6235; 0.1167 0.3934 0.3753; 0.1319 0.3991 0.1253; 0.1884 0.1640 0.8173; 0.0694 0.1578 0.5714; 0.1849 0.1596 0.3206; 0.0707 0.1615 0.0713"}}, "notes_on_the_results": {"doubts": ["In every method the tetragonal cell has distorted with the cell's own period, and only 42 to 46% of the Hf and Zr that could have eight bonds keep them. That can halve its permittivity."]}, "run_times": ["one phase's search with PET-MAD, and its r²SCAN+rVV10 relaxations in our DFT code, 6 runs (96 atoms): 206 to 676 s each on 8 vCPUs (AMD EPYC, Intel Xeon).", "r²SCAN+rVV10 relaxations and responses to fields and strains, for 3 phases, in our DFT code (96 atoms): 5,993 s on 16 vCPUs (Intel Xeon 6975P-C).", "the phases relaxed again in r²SCAN, in our DFT code, with steps from PET-MAD (96 atoms): 215 s on 8 vCPUs (Intel Xeon).", "r²SCAN relaxations and responses to fields and strains, for 3 phases, in our DFT code (96 atoms): 3,674 s on 16 vCPUs (Intel Xeon 6975P-C).", "the phases relaxed again in PBEsol, in our DFT code, with steps from PET-MAD (96 atoms): 123 s on 8 vCPUs (Intel Xeon).", "PBEsol relaxations and responses to fields and strains, for 3 phases, in our DFT code (96 atoms): 2,610 s on 16 vCPUs (Intel Xeon 6975P-C).", "the phases relaxed again in LDA, in our DFT code, with steps from PET-MAD (96 atoms): 294 s on 8 vCPUs (Intel Xeon).", "LDA relaxations and responses to fields and strains, for 3 phases, in our DFT code (96 atoms): 1,755 s on 16 vCPUs (AMD EPYC).", "HSE06 relaxations and responses to fields and strains, for 3 phases, in our DFT code (96 atoms): 546 s on one H100."]}